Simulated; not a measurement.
{"formula": "CrHP2O7·7H2O", "space_group": "P-1", "property": "effective masses", "method": {"name": "r²SCAN+U+rVV10 without spin–orbit coupling or phonons, as the bare bands' conductivity masses, averaged over each edge's carriers at 300 K", "program": "The DFT code and BoltzTraP2 26.3.1"}, "notes": ["A carrier's mass is the harmonic mean over directions.", "The distance to the next band is the least at one k-point, among the states within 0.1 eV of the edge.", "A density-of-states mass is that of one band with both spins which would hold as many carriers.", "The moments are held in their order, which a real crystal may have lost at 300 K. Another order, even of nearly the same energy, can halve or double a heavy mass.", "Values are capped at 50 mₑ. A heavier mass is only rough, and the interpolation's noise can make it far too light.", "These masses can depend strongly on the U, and with the same U two codes differed by a quarter in one of our tests. Real carriers in such a crystal may hop as small polarons, which are left out.", "Coordinates of k are in the reciprocal axes of the conventional cell.", "The remaining notes are on the crystal's structure and ground state.", "In our tests on oxides, the gap in r²SCAN with a U missed measured ones by 0.5 eV on average, and was about as often too wide as too narrow.", "r²SCAN+U+rVV10 can choose the wrong magnetic order, or give one to a crystal that really has none."], "caution": "Some of these results are doubtful; see the notes after them.", "structure": {"cell": {"a": 6.926, "b": 8.735, "c": 10.513, "alpha": 68.21, "beta": 88.3, "gamma": 68.41}, "sites": [["Cr", "2i", 0.2247, 0.0822, 0.2313], ["H", "2i", 0.0781, 0.2649, 0.8263], ["H", "2i", 0.1142, 0.0843, 0.8156], ["H", "2i", 0.1758, 0.2779, 0.5993], ["H", "2i", 0.158, 0.2693, 0.4524], ["H", "2i", 0.2263, 0.8574, 0.4738], ["H", "2i", 0.2127, 0.405, 0.1036], ["H", "2i", 0.2332, 0.7635, 0.3671], ["H", "2i", 0.2625, 0.5868, 0.2556], ["H", "2i", 0.3003, 0.4709, 0.4151], ["H", "2i", 0.3962, 0.8749, 0.0907], ["H", "2i", 0.4026, 0.2689, 0.0569], ["H", "2i", 0.436, 0.4644, 0.6767], ["H", "2i", 0.4174, 0.1145, 0.8247], ["H", "2i", 0.4417, 0.0853, 0.5877], ["H", "2i", 0.4609, 0.8838, 0.6538], ["P", "2i", 0.2041, 0.674, 0.7203], ["P", "2i", 0.1965, 0.7346, 0.9729], ["O", "2i", -0.0042, 0.1009, 0.1138], ["O", "2i", 0.0338, 0.2524, 0.3056], ["O", "2i", 0.1502, 0.6135, 0.1055], ["O", "2i", 0.1611, 0.1835, 0.7835], ["O", "2i", 0.1771, 0.8798, 0.378], ["O", "2i", 0.2433, 0.2856, 0.5149], ["O", "2i", 0.2848, 0.4974, 0.6952], ["O", "2i", 0.2724, 0.6138, 0.8804], ["O", "2i", 0.2627, 0.29, 0.0917], ["O", "2i", 0.3028, 0.7995, 0.6359], ["O", "2i", 0.3264, 0.5716, 0.3452], ["O", "2i", 0.3729, 0.7897, 0.9899], ["O", "2i", 0.429, 0.9189, 0.1598], ["O", "2i", 0.4582, 0.0387, 0.3593]], "relaxed_in": "r²SCAN+U+rVV10 (U = 1 eV on Cr)", "starting_structure": "a measured one from the Crystallography Open Database"}, "values": {"electron_mass_mₑ": 37, "electron_masses_by_direction_mₑ": {"at 20° from a": 25, "at 21° from the normal to the ab plane": 40, "at 16° from the normal to the ac plane": "over 50"}, "electron_density_of_states_mass_mₑ": 11, "effective_density_of_conduction_states_at_300_K_per_cm3": 9.4e+20, "conduction_bottom_at": "near k = (0.31, 0.45, 0.17)", "distance_to_the_next_conduction_band_of_its_spin_eV": 0.0, "distance_to_the_conduction_bottom_of_the_other_spin_eV": 0.56, "hole_mass_mₑ": 33, "hole_masses_by_direction_mₑ": {"at 4° from [1−11]": 13, "at 23° from [11−1]": "over 50", "at 17° from [1−1−1]": "over 50"}, "hole_density_of_states_mass_mₑ": 12, "effective_density_of_valence_states_at_300_K_per_cm3": 1.1e+21, "valence_top_at": "zone-boundary point k = (0, 0.5, 0)", "distance_to_the_next_valence_band_of_its_spin_eV": 0.0, "distance_to_the_valence_top_of_the_other_spin_eV": 0.65}, "ground_state": {"method": "r²SCAN+U+rVV10", "program": "dft", "energy_above_hull_meV_per_atom": 0, "magnetic_order": "ferromagnetic", "kind_of_order_is_decided_in_this_method": false}, "notes_on_the_results": {"notes": ["Electrons, whose edge lies at a point near k = (0.31, 0.45, 0.17): 25.1 mₑ at 20° from a, 39.7 at 21° from the normal to the ab plane and 62 at 16° from the normal to the ac plane, with a harmonic mean of 37.0. Their density-of-states mass, that of one band with both spins which would hold as many carriers as all their valleys do, is 11.2 mₑ. At the edge's own wavevector, the next band of its spin lies 0.07 eV higher. Among the states within 0.1 eV of the edge, that vertical distance falls to zero. The other spin's edge lies about 0.56 eV higher.", "Holes, whose edge lies at the zone-boundary point k = (0, 0.5, 0): 12.9 mₑ at 4° from [1−11], 86 at 23° from [11−1] and 580 at 17° from [1−1−1], with a harmonic mean of 33.0. Their density-of-states mass, that of one band with both spins which would hold as many carriers as all their valleys do, is 12.1 mₑ. At the edge's own wavevector, the next band of its spin lies 0.07 eV lower. Among the states within 0.1 eV of the edge, that vertical distance falls to zero. The other spin's edge lies about 0.65 eV lower.", "HSE06 puts the valence top at zone-boundary point k = (0, 0, 0.5), so the holes' masses may differ from these.", "The remaining notes are on the crystal's structure and ground state.", "The magnetic order is undecided, since the lowest states are too close to rank with confidence.", "The gap depends on the order: in r²SCAN+U+rVV10 and on the same k-points, another state, with opposed spins and no net moment, has a gap that is 0.06 eV wider."], "on_the_method": {"known_error": "We have no test on magnets or on crystals of molecules or on bands as narrow as its electrons' and holes', whose masses depend strongly on the functional and the U, and whose real carriers often hop as small polarons."}}, "run_times": {"this_property": ["r²SCAN+U+rVV10 single point with band energies, 5 runs (64 atoms, 90 k-points, spin-polarised): from 49 s (bands at 2 k-points) to 3.1 min (bands at 320 k-points) on 16 vCPUs, summing to 8.7 min.", "BoltzTraP2, band interpolation and Boltzmann transport (64 atoms, 10 bands, 258 irreducible k-points): 4 s on 4 vCPUs (AMD EPYC).", "Together these used 2.3 vCPU-hours."]}}